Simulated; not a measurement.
{"formula": "TiZn2Ga", "space_group": "P4/mmm", "property": "optical response and colour of a metal", "method": {"name": "r²SCAN", "program": "dft", "known_error": "In our tests on 21 metals, its reflectance near 633 nm missed the measured one by 4 percentage points in the median, but by 19 to 28 in copper, TiN and AuAl₂, and in an earlier test by 38 in VN."}, "notes": ["The spectrum is that of independent particles, without local fields or spin–orbit coupling. The free electrons' damping isn't calculated, but taken as 0.1 eV. The transitions between bands are smeared by 0.1 eV, and their lifetimes, which would smooth peaks and dips, are left out.", "A reflectance is a flat surface's at normal incidence, and the colour is that of its mirror reflection in daylight. They and ε are means over polarisations. The film is free-standing and has that mean ε, and the sunlight is AM1.5G. The sphere is far smaller than the wavelength, and a value for a range is a mean over photon energy. The dip is the lowest clear local minimum from 390 to 750 nm, and its place is only rough.", "The lowest plasmon is taken as the first energy at which ε₁ rises through zero with an ε₂ under 2, or under 5 if that zero is sharp. The strongest peak of energy loss can lie far higher. Over 8 eV ε₁ often grazes zero, so the plasmon can be many eV wide, and another zero could have counted. Its energy hasn't been tested against measurement."], "structure": {"cell": {"a": 3.837, "c": 3.98}, "sites": [["Ti", "1a", 0, 0, 0], ["Zn", "2e", 0, 0.5, 0.5], ["Ga", "1c", 0.5, 0.5, 0]], "relaxed_in": "r²SCAN", "starting_structure": "a calculated one from the Open Quantum Materials Database"}, "values": {"unscreened_plasma_energy_of_free_electrons_eV": 4.78, "least_unscreened_plasma_energy_over_polarisations_eV": 4.37, "polarisation_of_plasmon_and_onset": "across c", "lowest_plasmon_eV": 14.85, "interband_onset_eV": null, "reflectance_percent": {"450 nm": 44, "550 nm": 50, "633 nm": 48, "650 nm": 48}, "permittivity_at_633_nm": {"ε1": 6.7, "ε2": 18}, "dip_in_reflectance": {"wavelength_nm": 400, "reflectance_percent": 37}, "interband_ε2": {"0.5 eV": 21, "0.75 eV": 21, "1 eV": 21, "1.25 eV": 17, "1.5 eV": 16, "2 eV": 18, "3 eV": 11, "5 eV": 19}, "colour_CIELAB": {"L*": 76, "a*": -3, "b*": 5, "C*": 6}, "sunlight_absorbed_by_an_opaque_piece_percent": 49, "daylight_through_a_10_nm_film_percent": 24, "width_of_hyperbolic_range_eV": 0.0, "absorption_of_a_small_sphere_in_water_um2_per_um3": {"400 to 700 nm": 14, "700 to 1350 nm": 6.5}, "mean_interband_ε2_from_800_to_2500_nm": 19}, "ground_state": {"method": "r²SCAN", "program": "dft", "energy_above_hull_meV_per_atom": 0, "magnetic_order": "none"}, "notes_on_the_results": {"notes": ["The free electrons' plasma energy is 4.78 eV (5.0 across c and 4.4 along c). The plasmon is given for light polarised across c, where the crystal conducts best. That polarisation's ε₁ first rises through zero at 1.31 eV, but with an ε₂ of 19 that is too damped to count as a plasmon. The lowest zero that is sharp, or has little loss, is the plasmon at 14.85 eV.", "Up to 8 eV, the mean ε₂ of the transitions between bands has local peaks of 21 at 0.7 eV, 19 at 2.2 eV and 21 at 4.7 eV. For light polarised across c, the ε₂ of the transitions between bands is already over 1 at 0.3 eV, the lowest energy that is looked at, so no onset is given. A clear window, in which it stays under 1 just above the plasmon, is looked for only where the plasmon lies under 5 eV.", "Between 0.5 and 5 eV, a small sphere of it in water absorbs with its most prominent peak at 2.96 eV, where its cross-section for each volume is 21 μm² per μm³ and ε is 3.5 + 10i for the polarisation that absorbs most. By 5 eV that cross-section has risen further, to 29. The sphere's plasmon needs ε₁ near −3.5 and a small ε₂.", "From 4.31 eV to 4.72 eV, ε₁ is negative for one polarisation and positive for another, and that is the widest of several such stretches. But to count as hyperbolic it has to be larger in size than ε₂ in both, and no such range is 0.05 eV wide. Within that stretch it comes nearest at 4.58 eV, where ε is 2.9 + 21i across c and −2.6 + 19i along c."]}, "run_times": {"this_property": ["r²SCAN single point with independent-particle optics (4 atoms, 1,008 k-points, 252-point k-mesh for the optics, 50 bands, k·p interpolation between the k-points): 29 s on 4 vCPUs (AMD EPYC)."]}}